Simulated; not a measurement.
{"formula": "Sc2ZrAl6", "space_group": "P6/mmm", "property": "plasma frequency and Fermi velocity", "method": {"name": "r²SCAN", "program": "The DFT code and BoltzTraP2 26.3.1", "known_error": "In our tests on 28 metals, its plasma frequencies missed the measured ones by 13% in the median and were mostly too high, most of all in the magnets Fe and FeSn, at 1.7 and 2.6 times the measured."}, "notes": ["BoltzTraP2 interpolated the bands from 132 irreducible k-points. The sums over the Fermi surface are at 300 K, without spin–orbit coupling. The plasma frequency is Drude's, unscreened. All electrons are taken to have one mean free path λ, which isn't calculated. Correlations that make electrons heavier are left out."], "structure": {"cell": {"a": 7.693, "c": 3.179}, "sites": [["Sc", "2c", "1/3", "2/3", 0], ["Zr", "1a", 0, 0, 0], ["Al", "6k", 0.3336, 0, 0.5]], "relaxed_in": "r²SCAN", "starting_structure": "a calculated one from the Alexandria database"}, "values": {"plasma_frequency_eV": 4.29, "rms_fermi_velocity_1e5_m_per_s": 6.46, "resistivity_times_mean_free_path_1e-16_ohm_m2": 17.7, "lowest_plasma_frequency_eV": 2.91, "highest_plasma_frequency_eV": 6.18, "resistivity_times_mean_free_path_along_best_axis_1e-16_ohm_m2": 9.06, "resistivity_times_mean_free_path_along_worst_axis_1e-16_ohm_m2": 34.0}, "ground_state": {"method": "r²SCAN", "program": "dft", "energy_above_hull_meV_per_atom": 51, "magnetic_order": "none"}, "notes_on_the_results": {"notes": ["The plasma frequency is 2.91 eV in the ab plane and 6.18 along c, with a root mean square of 4.29. On their own k-mesh, these sums have 0.31 states per eV and atom at the Fermi level.", "The resistivity times λ is 34.0 × 10⁻¹⁶ Ω m² in the ab plane and 9.06 along c, with a harmonic mean of 17.7."]}, "run_times": {"this_property": ["r²SCAN single point with band energies, 2 runs (9 atoms, 300 k-points): 11 s (bands at 56 k-points) and 12 s (bands at 132 k-points) on 4 vCPUs.", "r²SCAN single point with band energies (9 atoms, 300 k-points, bands at 320 k-points): 8 s on 16 vCPUs (AMD EPYC).", "BoltzTraP2, band interpolation and Boltzmann transport, 2 runs (9 atoms, 7 bands): 5 s (56 irreducible k-points) and 6 s (132 irreducible k-points) on 4 vCPUs (AMD EPYC).", "Together these used 4.4 vCPU-minutes."]}}